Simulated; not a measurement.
{"formula": "Ra3CaTa2O9", "space_group": "P-3m1", "property": "electric field gradients and quadrupole couplings", "method": {"name": "r²SCAN", "program": "dft", "known_error": "In our tests on 74 crystals, 83 quadrupole couplings of various elements lay typically 10% from the measured ones, and within 25% four times in five, though small ones can be far off."}, "notes": ["The gradients are for atoms at rest. Vzz is the tensor's principal value of largest size. A coupling is the size of eQVzz/h, for the isotope's tabulated quadrupole moment Q (Stone, IAEA, INDC(NDS)-0833, 2021). A site's number counts its element's sites in the structure's order.", "Spin–orbit coupling is left out, which can move the gradients at and beside Ta. In our tests it moved some heavy elements' by next to nothing, and Bi's in Bi₂Se₃ by over half.", "We haven't compared a gradient at Ra1 and Ra2 with measurement, so the known error doesn't cover it.", "The remaining notes are on the crystal's structure and ground state.", "Nearly all the compounds of Ra from which the hull is built are copies of like elements' compounds, so a missing competing phase is likelier than usual.", "In a wide-gap oxide of Ti, V, Nb, Ta, Mo or W, the gap in r²SCAN is typically 0 to 15% below the measured edge of absorption, by our tests."], "structure": {"cell": {"a": 5.977, "c": 7.372}, "sites": [["Ra", "1a", 0, 0, 0], ["Ra", "2d", "1/3", "2/3", 0.3331], ["Ca", "1b", 0, 0, 0.5], ["Ta", "2d", "1/3", "2/3", 0.832], ["O", "3e", 0.5, 0, 0], ["O", "6i", 0.1787, 0.8213, 0.6879]], "relaxed_in": "r²SCAN", "starting_structure": "a guess, made by putting other elements into another crystal's structure, with its cell estimated from like compounds, by learned potentials and a fit to DFT's volumes"}, "values": {"sites": {"Ra1": {"Vzz_1e21_V_per_m2": 3.28, "asymmetry": 0.0}, "Ra2": {"Vzz_1e21_V_per_m2": 0.086, "asymmetry": 0.0}, "Ca": {"Vzz_1e21_V_per_m2": -1.1, "asymmetry": 0.0, "isotope": "43Ca", "quadrupole_coupling_size_MHz": 1.09, "highest_NQR_line_MHz": 0.233}, "Ta": {"Vzz_1e21_V_per_m2": 4.54, "asymmetry": 0.0, "isotope": "181Ta", "quadrupole_coupling_size_MHz": 348, "highest_NQR_line_MHz": 74.6}, "O1": {"Vzz_1e21_V_per_m2": 2.71, "asymmetry": 0.12, "Vzz_axis": "at 18° to its shortest bond (to Ta)", "isotope": "17O", "quadrupole_coupling_size_MHz": 1.68, "highest_NQR_line_MHz": 0.502}, "O2": {"Vzz_1e21_V_per_m2": -0.69, "asymmetry": 0.28, "Vzz_axis": "at 23° to its shortest bond (to Ta)", "isotope": "17O", "quadrupole_coupling_size_MHz": 0.427, "highest_NQR_line_MHz": 0.126}}}, "ground_state": {"method": "r²SCAN", "program": "dft", "energy_above_hull_meV_per_atom": 0, "magnetic_order": "none"}, "notes_on_the_results": {"notes": ["By Löwdin's projections, O1's p orbital along the axis of Vzz holds 1.64 electrons, and the two across it 1.69 each on average; O2's p orbital along the axis of Vzz holds 1.65 electrons, and the two across it 1.65 each on average. These counts move charge from anions to cations, so they compare only between sites with like neighbours, and to about 0.03 electron. In our tests an imbalance of under 0.2 electron followed the gradient poorly."]}, "run_times": {"this_property": ["r²SCAN single point with electric field gradients (15 atoms, 240 k-points): 23 s on 4 vCPUs (Intel Xeon).", "r²SCAN single point (15 atoms, 240 k-points): 23 s on 4 vCPUs (Intel Xeon).", "Together these used 3.1 vCPU-minutes."]}}